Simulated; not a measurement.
{"formula": "PbWO4", "space_group": "I4_1/a", "property": "relaxed structure and ground state", "method": {"name": "LAK", "program": "VASP 6.6.1", "in_general": "The crystal is relaxed with density functional theory in VASP, a plane-wave PAW code, using LAK, a meta-GGA functional, with spin. DFT starts from a learned potential's guess (PET-MAD or PET-OMat) where that lies near the starting structure, and from the starting structure too where the guess goes far. A few collinear magnetic orders are tried wherever a moment survives, and the relaxation keeps the starting symmetry unless such an order lowers it. All this is at 0 K, for perfectly ordered crystals, without zero-point energy, spin–orbit coupling, a Hubbard U or long-range dispersion forces. VASP gives the energies, forces and stresses, and our own optimiser moves the atoms and the cell, with the stress corrected for the finite cutoff.", "caveats": ["Spin–orbit coupling, which is left out, may narrow this gap. In our tests on 186 insulators with lead, pooled over methods from PBE and r²SCAN to hybrids and G₀W₀, it took 0.3 eV off the gap in the median, and up to 1.4."]}, "structure": {"origin_choice": 2, "cell": {"a": 5.54, "c": 12.212}, "sites": [["Pb", "4a", 0, 0.25, 0.125], ["W", "4b", 0, 0.25, 0.625], ["O", "16f", 0.1383, 0.0191, 0.7064]], "relaxed_in": "LAK", "starting_structure": "a measured one from the Crystallography Open Database", "before_relaxation": {"space_group": "I4_1/a", "origin_choice": 2, "cell": {"a": 5.432, "c": 12.048}, "sites": [["Pb", "4a", 0, 0.25, 0.125], ["W", "4b", 0, 0.25, 0.625], ["O", "16f", 0.1416, 0.0158, 0.7092]]}}, "values": {"volume_Å3_per_atom": 15.61, "density_g_per_cm3": 8.07, "formation_energy_eV_per_atom": -2.232, "band_gap_eV": 4.02, "least_direct_gap_eV": 4.11, "magnetic_order": "none"}, "measured": ["Measured at 290 K: a = 5.432 Å and c = 12.048 Å (Chipaux et al., Journal of Alloys and Compounds, 2001; COD 9009813). The relaxed volume is 5.4% larger. In the measured cell, the relaxed fractional coordinates put every atom within 0.05 Å of its measured place."], "notes_on_the_results": {"notes": ["Relaxed PbWO₄: space group I4_1/a, 12 atoms in the primitive cell, 15.61 Å³ per atom, 8.07 g/cm³", "Neighbours: Pb has 8 O (4 at 2.65 and 4 at 2.69 Å) [PbO₈ triangular dodecahedron]. W has 4 O at 1.79 Å [WO₄ tetrahedron]. O has 1 W at 1.79 Å and 2 Pb at 2.65 and 2.69 Å. The shortest Pb–W distance is 3.92 Å.", "Formation energy: −2.232 eV per atom, from fcc Pb (space group Fm-3m), bcc W (space group Im-3m) and O₂ molecules.", "Magnetism: no moments survive from a start with parallel spins.", "Band gap (LAK): 4.02 eV, indirect, from a point near k = (0.33, 0.39, 0) to a point near k = (0.47, 0.01, 0). The least direct gap is 4.11 eV, at a point near k = (0.46, 0.01, 0). Spin–orbit coupling, which is left out, may narrow this gap. In our tests on 186 insulators with lead, pooled over methods from PBE and r²SCAN to hybrids and G₀W₀, it took 0.3 eV off the gap in the median, and up to 1.4. Here k is in the reciprocal axes of the conventional cell."]}, "run_times": {"this_calculation": ["VASP, LAK single point (12 atoms, 32 k-points, spin-polarised, light settings): 26 min on 4 vCPUs (AMD EPYC).", "The learned potential PET-OMat, finite-difference Hessian to precondition DFT's relaxation, 2 runs (12 atoms): 10 s each on 4 vCPUs (AMD EPYC).", "VASP, LAK relaxation (12 atoms, 32 k-points, 5 steps): 9.4 min on 4 vCPUs (AMD EPYC).", "VASP, LAK relaxation (12 atoms, 128 k-points, 3 steps): 4.1 min on 16 vCPUs (Intel Xeon).", "VASP, LAK single point with band energies (12 atoms, 4×4×4 k-mesh, bands at 71 k-points): 7.8 min on 4 vCPUs (AMD EPYC).", "Together these used 4.0 vCPU-hours."]}}